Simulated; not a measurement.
{"formula": "Co2ZnSn", "space_group": "P4/mmm", "property": "magnetocrystalline anisotropy and orbital moments", "method": {"name": "r²SCAN with spin–orbit coupling, in the projected form, by second variation, summed by tetrahedra, without the spins' canting", "program": "dft", "known_error": "On 20 ferromagnetic metals in our tests, given their measured structures and orders, it had the measured easy direction for 16 and the anisotropy constant within a factor of two for 10, but another order can reverse its sign. r²SCAN has no unique form for spins that can tilt. On 60 random magnets with small cells, in the DFT code but with smearing, older PAW data and coarser k-meshes, the spin–orbit part in its multicollinear form, which we trust less, differed from the projected form's by a median of 21%, and had the other sign for 6."}, "notes": ["In the calculated order, spins are opposed in all of the Co–Co pairs at 2.92 Å and in none at 3.16 Å. The real crystal's pattern can be another.", "The anisotropy is for 0 K, and includes the dipolar energy. We haven't tested the orbital moments against measurements.", "The remaining notes are on the crystal's structure and ground state.", "r²SCAN puts the magnetic metals Cr, Fe and Co too low in energy beside many of their compounds, so one that has been made can seem unstable, most of all where that element is among its competing phases. r²SCAN puts grey tin, the reference for Sn, about 0.1 eV per atom too far below white tin, the metal (against the real difference in Mehl et al., arXiv:2010.07168). So a metal's formation energy can be about 0.1 eV too high for each Sn atom, as our fit to measured intermetallics also finds, with a wide scatter. That changes its energy above the hull only where elemental Sn is a competing phase.", "r²SCAN can give a metal moments that are too large, or that the real one lacks, and can choose the wrong order."], "structure": {"cell": {"a": 4.131, "c": 3.156}, "sites": [["Co", "2e", 0, 0.5, 0.5], ["Zn", "1a", 0, 0, 0], ["Sn", "1c", 0.5, 0.5, 0]], "relaxed_in": "r²SCAN", "starting_structure": "a calculated one from the Alexandria database"}, "values": {"anisotropy_constant_MJ_per_m3": 0.5, "anisotropy_energy_meV_per_magnetic_atom": 0.084, "easy_axis": "c", "direction_is_clear_of_the_k_point_error": true, "orbital_moments_μB": {"spins along c": {"Co": 0.06}, "spins along a": {"Co": 0.067}}}, "ground_state": {"method": "r²SCAN", "program": "dft", "energy_above_hull_meV_per_atom": 159, "magnetic_order": "antiferromagnetic"}, "notes_on_the_results": {"notes": ["Spin–orbit coupling is added to the collinear state by second variation. In r²SCAN the spin moments within atomic spheres are Co ±1.15 μB.", "The easy axis is c. Spins at right angles to it, along a, cost 0.084 meV per magnetic atom more, so K = 0.50 MJ/m³, to within about 0.01 from the k-points and how they are summed.", "In meV per magnetic atom, the energy along a less that along c is made of +0.071 from spin–orbit coupling in second variation with smearing, +0.005 from removing the smearing and +0.008 from the dipolar fields between the atoms (without a sample's shape). Half the change in each element's spin–orbit energy is Co +0.044, Zn +0.001, Sn +0.025. That splits what two elements cause together equally between them, and would add up to the first part if second order were exact.", "Orbital moments are means over a site's atoms, projected on orthogonalised (Löwdin) atomic orbitals, in second variation, and positive where parallel to the atom's spin.", "The dipolar part is summed over the spin density of the run without spin–orbit coupling. It leaves out each atom's field on itself, taking an atom to be all the points that lie nearest to it. With touching spheres as the atoms, it would be +0.007 meV per magnetic atom, in place of +0.008.", "In its projected form, r²SCAN sees the spin density only along the direction that is being tested, so a tilt of the spins away from that direction has no exchange field. Symmetry lets the spins cant when they lie along some of these directions. The projected form leaves out the energy of that canting, which can exceed the whole anisotropy, and reverse its sign.", "The finest k-mesh has 5,488 points. The directions' energies are summed on it by tetrahedra, which have no smearing but converge more slowly with the k-mesh. The density, the spin and orbital moments and the elements' shares have a Gaussian smearing of 0.1 eV. The PAW data and the cutoff, of 561 eV, are the defaults of the DFT code.", "The remaining notes are on the crystal's structure and ground state.", "Another structure of this formula, one built by analogy with a form of Rh₂ZnSn, in space group Fm-3m, lies 42 meV per atom below the crystal."]}, "run_times": {"this_property": ["r²SCAN single point (4 atoms, 686 k-points, spin-polarised): 11 s on 4 vCPUs (Intel Xeon).", "NumPy and SciPy, dipolar sum over the spin density: 1 s on 4 vCPUs (Intel Xeon).", "r²SCAN single point with force-theorem magnetic anisotropy, continued from the converged state (4 atoms, 686 k-points, 5,488-point k-mesh for the non-self-consistent bands, spin-polarised): 83 s on 4 vCPUs (Intel Xeon).", "Together these used 6.3 vCPU-minutes."]}}